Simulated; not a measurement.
{"formula": "BaSnGe3O9", "space_group": "P-6c2", "property": "elastic stiffness", "method": {"name": "r²SCAN, from the stresses under strains of about 1% with the atoms relaxed, at 0 K", "program": "dft", "known_error": "In our tests of r²SCAN on semiconductors and insulators without moments, the bulk modulus was typically 6% from the measured one (167 crystals), and the shear modulus 4%, mostly too high (57)."}, "notes": ["The constants are the independent ones, in Voigt's notation, with x along a and y in the plane of a and b.", "The first three moduli are a polycrystal's, as Hill's means of Reuss's and Voigt's bounds, and they give the sound speeds and the Debye temperature. The hydrostatic bulk modulus is a single crystal's, in the limit of zero pressure. The minimum conductivity is Cahill's estimate of what vibrations alone would carry in the same solid fully disordered, at high temperature, and isn't the crystal's.", "An elastically stable crystal can still have unstable vibrations.", "The values leave out spin–orbit coupling.", "The remaining notes are on the crystal's structure and ground state.", "The gap in r²SCAN is typically 20 to 30% too narrow, by our tests."], "values": {"bulk_modulus_GPa": 103, "shear_modulus_GPa": 42.1, "young_modulus_GPa": 111, "poisson_ratio": 0.32, "elastically_stable": true, "elastic_constants_GPa": {"C11": 151, "C12": 65.9, "C13": 79.0, "C33": 186, "C44": 40.3}, "density_g_per_cm3": 4.79, "hydrostatic_bulk_modulus_GPa": 102, "bulk_modulus_bounds_GPa": [102, 104], "shear_modulus_bounds_GPa": [42.0, 42.2], "universal_anisotropy_index": 0.05, "bulk_over_shear_modulus": 2.45, "young_moduli_along_x_y_z_GPa": [108, 108, 128], "linear_compressibilities_along_x_y_z_per_TPa": [3.84, 3.84, 2.12], "longitudinal_sound_speed_km_per_s": 5.76, "transverse_sound_speed_km_per_s": 2.96, "mean_sound_speed_km_per_s": 3.32, "debye_temperature_K": 398, "minimum_lattice_thermal_conductivity_W_per_m_K": 1.1}, "structure": {"cell": {"a": 6.927, "c": 10.302}, "sites": [["Ba", "2a", 0, 0, 0], ["Sn", "2c", "1/3", "2/3", 0], ["Ge", "6k", 0.4453, 0.0389, 0.25], ["O", "6k", 0.3979, 0.268, 0.25], ["O", "12l", 0.0989, 0.4092, 0.1091]], "relaxed_in": "r²SCAN", "starting_structure": "a measured one from the Crystallography Open Database"}, "ground_state": {"method": "r²SCAN", "program": "dft", "energy_above_hull_meV_per_atom": 7, "magnetic_order": "none"}, "run_times": {"this_property": ["r²SCAN relaxation in a fixed cell for the elastic constants, 5 runs (28 atoms, 75 k-points): from 16 s (3 steps) to 58 s (5 steps) on 16 vCPUs (AMD EPYC), summing to 2.8 min."]}}